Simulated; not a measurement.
{"material": "TaB₂ on GaN(0001)", "family": "contacts to nitride semiconductors", "design": {"semiconductor": "GaN", "face": "(0001)", "contact": "TaB2"}, "name": "TaB₂ on GaN(0001)", "semiconductor": "GaN", "semiconductor_face": "(0001)", "contact": "TaB2", "contact_structure": "AlB₂ type", "contact_space_group": "P6/mmm", "spin": "none, so any magnetic order is left out", "terminating_element": null, "segregated_element": null, "method": "Periodic cells of alternating semiconductor and contact, each with two interfaces and its own orientation of the contact, which takes the strain. The learned potential PET-MAD chose each cell's endings and arrangement. Our DFT code then relaxed all but the semiconductor's middle in r²SCAN (PAW, 480 eV). A barrier joins r²SCAN's Fermi level to the bulk's HSE06 band edges through the electrostatic potential in that middle, with spin–orbit coupling in the valence edge. It is the named face's, and the interface energy is the mean of that face's and the opposite one's. The interface energy is against the bulk semiconductor and the strained contact, whose strain energy is the learned potential's, at the chemical potentials given, which are in the middle of any range that is left free, and against the pure element for any added atoms. That with no reservoir has each cell at the potentials that favour it least, of those that the two crystals allow. A relaxation has settled once its forces are under 0.12 eV/Å and the next step promises under 0.03 eV, or once they are under 0.35 eV/Å and two steps have gained under 0.03 eV.", "check_against_measurements": {"summary": "This method failed its comparison with measurements on such contacts. Against published electron barriers of 13 contacts on GaN and AlN, it was 1.16 eV off (root mean square), though studies of n-type and p-type layers differ by more than that among themselves. Within one study, the difference between two contacts was 1.00 eV off, which is worse than the 0.42 eV of predicting none. AlGaN₂, BN, most compounds and interface energies are unchecked. That comparison came before the search was made to favour stoichiometric faces, and a rerun of most of its cases was still worse than predicting none. The calculated gaps of GaN and AlN are 3.15 and 5.61 eV, against a measured 3.43 (Liu et al., MRS Proceedings) and 6.02 (Physical Review B 82, 075208, 2010). So these values are this method's, and aren't known to be a real contact's.", "properties": {}}, "notes": ["with one cell, the barrier is that of the arrangement found, and another search could give a different one", "on this polar face the barrier is rough, as the potential's slope in the semiconductor's middle is followed in a straight line to the face", "every interface is clean and at 0 K; the search lets the outer 3 to 4 Å of each crystal mix, which for a reactive metal can take up most or all of the contact, as that may be only 11 Å thick", "the search is short and can miss the lowest arrangement, and the barriers have no image lowering or band bending", "the k-mesh is shifted to leave out the zone's centre, so states at a band's very edge aren't sampled; a negative barrier means that the Fermi level lies in the band, and its size is rough", "VASP supplied the band edges' small steps from the k-mesh to the true extrema, and the spin–orbit shift", "in choosing the cells, any more or less N than a stoichiometric face has was priced at whichever end of the semiconductor's range of chemical potentials favours it least", "the search could add or remove outer atoms, so the element that meets the contact needn't be the one that usually ends this face"], "caution": "Some of these results are doubtful; see the notes after them.", "electron_barrier_eV": 1.6, "hole_barrier_eV": 1.56, "hse06_band_gap_eV": 3.15, "interface_energy_J_per_m2": 0.01, "interface_energy_with_no_reservoir_J_per_m2": 1.53, "values_are": "means over the cells", "cells_without_a_result": 0, "barrier_standard_error_eV": 0.27, "barrier_standard_error_is": "from the 0.27 eV by which such a contact's cells usually scatter", "chemical_potentials_against_the_elements_eV": {"Ga": -0.65, "N": -0.65, "Ta": -1.02, "B": -0.51}, "cells": [{"contact_face": "(0001)", "contact_strains_percent": [3.2, 3.2], "area_angstrom2": 26.4, "formula": "B24Ga24N27Ta15", "electron_barrier_eV": 1.6, "hole_barrier_eV": 1.56, "interface_energy_J_per_m2": 0.01, "rough_electron_barrier_at_the_opposite_face_eV": 0.9, "k_mesh": [6, 6, 1], "largest_force_eV_per_angstrom": 0.081, "relaxation_settled": true, "thickest_mixed_layer_angstrom": 0.0, "contact_atoms": 39, "contact_atoms_over_3.6_angstrom_from_the_semiconductors": 27, "structure_from_the_learned_potential": {"lattice_angstrom": [[0.0, 5.523, 0.0], [-4.783, -2.761, 0.0], [-1.61, -0.915, 36.907]], "species": ["Ta", "Ta", "Ta", "B", "B", "B", "B", "B", "B", "Ta", "Ta", "Ta", "N", "N", "N", "Ga", "Ga", "Ga", "N", "N", "N", "Ga", "Ga", "Ga", "N", "N", "N", "Ga", "Ga", "Ga", "N", "N", "N", "Ga", "Ga", "Ga", "N", "N", "N", "Ga", "Ga", "Ga", "N", "N", "N", "Ga", "Ga", "Ga", "N", "N", "N", "Ga", "Ga", "Ga", "N", "N", "N", "Ga", "Ga", "Ga", "N", "N", "N", "Ta", "Ta", "Ta", "B", "B", "B", "B", "B", "B", "Ta", "Ta", "Ta", "B", "B", "B", "B", "B", "B", "Ta", "Ta", "Ta", "B", "B", "B", "B", "B", "B"], "cartesian_positions_angstrom": [[0.01, -0.005, -15.961], [-3.178, -0.005, -15.961], [-1.584, 2.757, -15.961], [-1.583, -0.923, -14.311], [-4.772, -0.923, -14.311], [-3.178, 1.838, -14.311], [0.01, 3.68, -14.307], [-1.584, 0.919, -14.307], [-3.178, -1.842, -14.307], [-4.771, -2.763, -12.759], [-1.583, 2.759, -12.759], [-3.177, -0.002, -12.759], [-1.588, 2.76, -10.692], [-4.776, 2.76, -10.692], [-3.182, -0.001, -10.692], [-4.776, -0.922, -10.041], [-3.182, 1.84, -10.041], [-1.588, 4.601, -10.041], [-4.779, -0.92, -8.109], [-3.185, 1.841, -8.109], [-1.591, 4.602, -8.109], [-3.185, 0.001, -7.45], [-4.779, 2.762, -7.45], [-1.591, 2.762, -7.45], [-3.187, 0.0, -5.513], [0.002, -0.0, -5.513], [-1.593, 2.761, -5.513], [0.002, 1.841, -4.86], [-1.592, -0.92, -4.86], [-3.186, 1.841, -4.86], [0.0, 1.841, -2.917], [-1.594, -0.92, -2.917], [-3.188, 1.841, -2.917], [-3.188, 0.0, -2.277], [0.0, 0.0, -2.277], [-1.594, 2.761, -2.277], [-3.188, 0.0, -0.32], [0.0, 0.0, -0.32], [-1.594, 2.761, -0.32], [0.0, 1.841, 0.32], [-1.594, -0.92, 0.32], [-3.188, 1.841, 0.32], [0.0, 1.841, 2.277], [-1.594, -0.92, 2.277], [-3.188, 1.841, 2.277], [-3.188, 0.0, 2.917], [0.0, 0.0, 2.917], [-1.594, 2.761, 2.917], [-3.19, -0.001, 4.875], [-0.002, -0.0, 4.875], [-1.596, 2.761, 4.875], [-0.001, 1.841, 5.506], [-1.595, -0.92, 5.506], [-3.19, 1.841, 5.506], [-3.192, 1.84, 7.464], [-1.597, -0.921, 7.464], [-0.003, 1.84, 7.464], [-1.597, 2.761, 8.09], [-0.003, -0.001, 8.09], [-3.191, -0.001, 8.09], [-1.599, 2.758, 10.02], [-0.005, 5.52, 10.02], [-3.193, -0.003, 10.02], [-0.005, 1.838, 11.158], [-3.193, 1.838, 11.158], [-1.599, 4.599, 11.158], [-0.005, 3.679, 12.773], [-3.193, 3.679, 12.773], [-1.599, 0.917, 12.774], [-3.194, -0.001, 12.812], [-0.006, 5.521, 12.812], [-1.6, 2.76, 12.812], [-1.599, -0.921, 14.428], [-3.194, 1.84, 14.428], [-0.005, 1.84, 14.428], [-1.599, 0.92, 16.06], [-3.193, 3.682, 16.06], [-0.005, 3.682, 16.06], [-3.194, 0.0, 16.056], [-0.006, 0.0, 16.056], [-1.6, 2.762, 16.056], [-3.194, 1.841, 17.68], [-0.005, 1.841, 17.68], [-1.599, 4.602, 17.68], [-1.599, 0.921, 19.318], [-3.193, 3.682, 19.318], [-0.005, 3.682, 19.318], [-3.194, 0.002, 19.318], [-0.006, 0.002, 19.318], [-1.6, 2.763, 19.318]]}, "structure_relaxed_in_r2scan": {"lattice_angstrom": [[0.0, 5.523, 0.0], [-4.783, -2.761, 0.0], [-1.602, -0.92, 36.807]], "species": ["Ta", "Ta", "Ta", "B", "B", "B", "B", "B", "B", "Ta", "Ta", "Ta", "N", "N", "N", "Ga", "Ga", "Ga", "N", "N", "N", "Ga", "Ga", "Ga", "N", "N", "N", "Ga", "Ga", "Ga", "N", "N", "N", "Ga", "Ga", "Ga", "N", "N", "N", "Ga", "Ga", "Ga", "N", "N", "N", "Ga", "Ga", "Ga", "N", "N", "N", "Ga", "Ga", "Ga", "N", "N", "N", "Ga", "Ga", "Ga", "N", "N", "N", "Ta", "Ta", "Ta", "B", "B", "B", "B", "B", "B", "Ta", "Ta", "Ta", "B", "B", "B", "B", "B", "B", "Ta", "Ta", "Ta", "B", "B", "B", "B", "B", "B"], "cartesian_positions_angstrom": [[0.004, -0.001, -15.971], [-3.185, -0.001, -15.971], [-1.59, 2.76, -15.971], [-1.59, -0.922, -14.312], [-4.779, -0.922, -14.312], [-3.185, 1.84, -14.312], [0.004, 3.68, -14.305], [-1.59, 0.919, -14.305], [-3.184, -1.842, -14.305], [-4.781, -2.761, -12.784], [-1.592, 2.761, -12.784], [-3.187, -0.0, -12.784], [-1.592, 2.76, -10.68], [-4.78, 2.76, -10.68], [-3.186, -0.001, -10.68], [-4.78, -0.921, -10.056], [-3.186, 1.84, -10.056], [-1.592, 4.601, -10.056], [-4.781, -0.921, -8.096], [-3.187, 1.841, -8.096], [-1.593, 4.602, -8.096], [-3.187, -0.0, -7.459], [-4.781, 2.761, -7.459], [-1.593, 2.761, -7.459], [-3.188, -0.0, -5.507], [0.001, -0.0, -5.507], [-1.593, 2.761, -5.507], [0.001, 1.841, -4.868], [-1.594, -0.921, -4.868], [-3.188, 1.841, -4.868], [0.0, 1.841, -2.917], [-1.594, -0.92, -2.917], [-3.188, 1.841, -2.917], [-3.188, 0.0, -2.277], [0.0, 0.0, -2.277], [-1.594, 2.761, -2.277], [-3.188, 0.0, -0.32], [0.0, 0.0, -0.32], [-1.594, 2.761, -0.32], [0.0, 1.841, 0.32], [-1.594, -0.92, 0.32], [-3.188, 1.841, 0.32], [0.0, 1.841, 2.277], [-1.594, -0.92, 2.277], [-3.188, 1.841, 2.277], [-3.188, 0.0, 2.917], [0.0, 0.0, 2.917], [-1.594, 2.761, 2.917], [-3.19, 0.0, 4.866], [-0.002, 0.0, 4.866], [-1.596, 2.762, 4.866], [-0.002, 1.841, 5.512], [-1.596, -0.92, 5.512], [-3.191, 1.841, 5.512], [-3.192, 1.842, 7.46], [-1.598, -0.92, 7.46], [-0.004, 1.842, 7.46], [-1.598, 2.762, 8.104], [-0.004, 0.001, 8.104], [-3.193, 0.001, 8.104], [-1.6, 2.762, 10.035], [-0.006, 5.524, 10.035], [-3.194, 0.001, 10.035], [-0.009, 1.843, 11.184], [-3.197, 1.843, 11.184], [-1.603, 4.605, 11.184], [-0.006, 3.682, 12.759], [-3.194, 3.682, 12.759], [-1.6, 0.921, 12.759], [-3.192, -0.0, 12.797], [-0.004, 5.522, 12.797], [-1.598, 2.761, 12.797], [-1.592, -0.925, 14.403], [-3.186, 1.837, 14.403], [0.002, 1.837, 14.403], [-1.599, 0.92, 16.02], [-3.194, 3.682, 16.02], [-0.005, 3.682, 16.02], [-3.187, -0.004, 15.994], [0.001, -0.004, 15.994], [-1.593, 2.758, 15.994], [-3.187, 1.837, 17.615], [0.002, 1.837, 17.615], [-1.593, 4.598, 17.615], [-1.6, 0.92, 19.242], [-3.194, 3.682, 19.242], [-0.005, 3.682, 19.242], [-3.188, -0.003, 19.244], [0.0, -0.003, 19.244], [-1.594, 2.758, 19.244]]}}], "notes_on_the_results": {"notes": ["in cell 1 the two interfaces together hold much more N than the semiconductor's formula gives, as the search could add and remove atoms; a real contact with less N to draw on could have another barrier", "the search could add or remove atoms at the chemical potentials given, as if from a reservoir, and the interface energy includes what that gained; had the two crystals been their only source, with pure elements left over, the same cells would give 1.53 J/m², or less if those elements reacted in turn"]}, "run_times": ["structure search with the learned potential PET-MAD, 3 runs (90 to 209 atoms): 611 to 787 s each on 16 vCPUs (AMD EPYC).", "r²SCAN relaxation in our DFT code (90 atoms): 174 s on 16 vCPUs (AMD EPYC).", "r²SCAN single point in our DFT code (90 atoms): 237 s on 16 vCPUs (AMD EPYC)."]}